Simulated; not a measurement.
{"formula": "FeSn3(PO4)6", "space_group": "R3", "property": "Mössbauer parameters", "of": {"nucleus": "119Sn"}, "method": {"name": "r²SCAN", "program": "dft", "known_error": "In our tests its isomer shifts missed 27 measured ones by 0.12 mm/s on average, and its splittings were typically a quarter off, and too large for tin(II)."}, "notes": ["The parameters are for atoms at rest. Velocities are for the γ ray of 23.87 keV. They are calculated without the U, on the structure and in the magnetic order that r²SCAN+U gave. The splitting has the sign of eQVzz, for the excited level's tabulated quadrupole moment Q of −132 mb (Stone, IAEA, INDC(NDS)-0833, 2021). A site's number counts its element's sites in the structure's order.", "The hyperfine field rests on the calculated magnetic order, leaves out its orbital and dipolar parts, and isn't given as a value. At Sb in Pd₂MnSb it was 15% too large (Phys. Rev. C 13, OSTI 7362589).", "The isomer shift is against CaSnO₃ or SnO₂, from the density at the nucleus by a straight line that is fitted to the measured shifts of 27 sites. How well it ranks similar crystals hasn't been tested.", "Spin–orbit coupling is left out, which can move the gradients at and beside Sn. In our tests it moved some heavy elements' by next to nothing, and Bi's in Bi₂Se₃ by over half.", "The gradients are those of the magnetic state, whose order, uneven filling of the orbitals or slight distortion can give a site a gradient or an asymmetry that the structure's symmetry forbids.", "The remaining notes are on the crystal's structure and ground state.", "In our tests on oxides, the gap in r²SCAN with a U missed measured ones by 0.5 eV on average, and was about as often too wide as too narrow.", "r²SCAN+U can choose the wrong magnetic order, or give one to a crystal that really has none."], "caution": "The crystal's structure or ground state is in some doubt; see the notes after the results.", "values": {"sites": {"Sn1": {"isomer_shift_mm_per_s": -0.4, "quadrupole_splitting_mm_per_s": -0.05, "Vzz_1e21_V_per_m2": 0.6, "asymmetry": 0, "Vzz_axis": "along c", "contact_hyperfine_field_T": null}, "Sn2": {"isomer_shift_mm_per_s": -0.38, "quadrupole_splitting_mm_per_s": 0.03, "Vzz_1e21_V_per_m2": -0.39, "asymmetry": 0, "Vzz_axis": "along c", "contact_hyperfine_field_T": null}, "Sn3": {"isomer_shift_mm_per_s": -0.3, "quadrupole_splitting_mm_per_s": -0.01, "Vzz_1e21_V_per_m2": 0.079, "asymmetry": 0, "Vzz_axis": "along c", "contact_hyperfine_field_T": null}}, "mean_isomer_shift_mm_per_s": -0.36}, "structure": {"cell": {"a": 8.572, "c": 22.273}, "sites": [["Fe", "3a", 0, 0, -0.0005], ["Sn", "3a", 0, 0, 0.2149], ["Sn", "3a", 0, 0, 0.4967], ["Sn", "3a", 0, 0, 0.71], ["P", "9b", -0.0009, 0.2896, 0.1058], ["P", "9b", -0.0013, 0.7118, 0.6062], ["O", "9b", -0.0278, 0.7959, 0.2673], ["O", "9b", 0.0421, 0.2084, 0.0506], ["O", "9b", 0.0774, 0.2181, 0.7635], ["O", "9b", 0.0076, 0.8083, 0.5479], ["O", "9b", 0.1788, 0.7326, 0.3257], ["O", "9b", 0.1376, 0.4745, 0.8295], ["O", "9b", 0.1356, 0.4896, 0.1085], ["O", "9b", 0.1901, 0.7478, 0.6201]], "relaxed_in": "r²SCAN+U (U = 2.5 eV on Fe)", "starting_structure": "a calculated one from the Materials Project"}, "ground_state": {"method": "r²SCAN+U", "program": "dft", "energy_above_hull_meV_per_atom": 102, "magnetic_order": "ferromagnetic"}, "notes_on_the_results": {"notes": ["At Sn1 the calculation gives a contact hyperfine field of −3.7 T, counted as positive along the crystal's net spin moment.", "At Sn2 the calculation gives a contact hyperfine field of −0.9 T, counted as positive along the crystal's net spin moment.", "At Sn3 the calculation gives a contact hyperfine field of −8.8 T, counted as positive along the crystal's net spin moment.", "By Löwdin's projections, Sn1's valence shell holds 0.72 s and 1.35 p electrons, of which the p orbital along the axis of Vzz holds 0.45 electrons, and the two across it 0.45 each on average; Sn2's valence shell holds 0.72 s and 1.35 p electrons, of which the p orbital along the axis of Vzz holds 0.45 electrons, and the two across it 0.45 each on average; Sn3's valence shell holds 0.74 s and 1.35 p electrons, of which the p orbital along the axis of Vzz holds 0.45 electrons, and the two across it 0.45 each on average. These counts move charge from anions to cations, so they compare only between sites with like neighbours, and to about 0.03 electron. In our tests an imbalance of under 0.2 electron followed the gradient poorly. In a few test crystals an s electron was worth about +3.6 mm/s of shift, and a p electron −0.4.", "The remaining notes are on the crystal's structure and ground state.", "The crystal's relaxation moved far from the starting structure.", "The electrons with a U may settle in several states, and this is the lowest that a search found in this cell."]}, "run_times": {"this_property": ["r²SCAN single point, 3 runs (34 atoms, spin-polarised): from 2.3 min (25 k-points) to 5.9 min (98 k-points) on 16 vCPUs (AMD EPYC), summing to 13 min.", "r²SCAN single point with electric field gradients (34 atoms, 98 k-points, spin-polarised): 3.7 min on 16 vCPUs (AMD EPYC).", "Together these used 4.6 vCPU-hours."]}}